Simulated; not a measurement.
{"formula": "Y2C2Se", "space_group": "C2/c", "property": "relaxed structure and formation energy", "method": {"name": "r²SCAN", "program": "dft", "known_error": "On compounds other than oxides and halides in our tests, it missed measured formation enthalpies by 0.06 eV per atom and volumes by 1.6% on average. Its competing phases and elements may have used any of our builds. Put on one zero, their energies agreed within 0.13 meV per atom in nine of ten, but about one magnetic run in fifty ended in another state."}, "notes": ["A learned potential took the relaxation's first steps, and DFT finished it. No distortion of lower symmetry was looked for, except any that an order of spins or orbitals brings, so the crystal may be unstable against one.", "The hull is built from a list of measured and predicted phases of these elements, in the same method. Most of those were relaxed by a learned potential and then loosely by DFT, which in a few left the potential's cell as it was.", "In our tests the cohesive energies of 22 transition metals missed by 0.4 eV per atom on average, and a compound carries its elements' errors in proportion.", "The states at the Fermi level are averaged over about 0.1 eV.", "The formation energy is relative to hcp Y (ferromagnetic in r²SCAN, unlike the real metal; the moments lower that metal by about 40 meV per Y atom), graphite and trigonal Se."], "caution": "Some of these results are doubtful; see the notes after them.", "values": {"formation_energy_eV_per_atom": -1.107, "energy_above_hull_meV_per_atom": 33, "cohesive_energy_eV_per_atom": 6.31, "band_gap_eV": 0.0, "states_at_fermi_level_per_eV_per_atom": 0.25, "unenhanced_sommerfeld_coefficient_mJ_per_K2_per_mol_of_atoms": 0.6, "density_g_per_cm3": 5.1, "volume_Å3_per_atom": 18.3, "magnetic_order": "none", "dimensions_of_bonding": 3, "is_polar": false, "nearest_neighbours_Å": {"C–C": 1.31, "Y–C": 2.3, "Y–Se": 2.94}, "neighbours": {"Y": "5 C at 2.30 to 2.78 Å and 3 Se (1 at 2.94, 1 at 2.97 and 1 at 3.10 Å)", "C": "1 C at 1.31 Å and 5 Y at 2.30 to 2.78 Å", "Se": "6 Y (2 at 2.94, 2 at 2.97 and 2 at 3.10 Å)"}, "shortest_distances_of_other_pairs_Å": {"Y–Y": 3.57}, "lowest_mixture_of_other_formulas": [{"formula": "Y2CSe", "space_group": "R-3m", "share_of_atoms": 0.8, "formation_energy_eV_per_atom": -1.41, "structure_is_from": "Alexandria"}, {"formula": "C", "share_of_atoms": 0.2}], "energy_above_that_mixture_meV_per_atom": 21}, "structure": {"cell": {"a": 13.625, "b": 4.021, "c": 6.852, "beta": 102.79}, "sites": [["Y", "8f", 0.144, 0.1863, 0.1405], ["C", "8f", 0.2266, 0.3725, 0.534], ["Se", "4e", 0, 0.7168, 0.25]], "relaxed_in": "r²SCAN", "before_relaxation": {"source": "a calculated one from the Alexandria database", "space_group": "C2/c", "cell": {"a": 13.619, "b": 4.034, "c": 6.904, "beta": 102.84}, "sites": [["Y", "8f", 0.1441, 0.1827, 0.1396], ["C", "8f", 0.2268, 0.3725, 0.5351], ["Se", "4e", 0, 0.7109, 0.25]]}}, "notes_on_the_results": {"notes": ["Through its 5 C and 3 Se, Y shares faces with 4 Y, edges with 10 Y, and corners with 3 Y.", "The crystal lies 33 meV per atom above another structure of this formula, one from our own calculations in space group C2/m. That structure has a formation energy of −1.141 eV per atom and 18.0 Å³ per atom, and is listed with 5 atoms in its primitive cell. On its own mesh of k-points, that structure's gap is zero in r²SCAN.", "No lower state came from starting with parallel spins.", "It has no gap, as the valence and conduction bands overlap, by at least 0.29 eV."]}, "run_times": {"relaxation_and_ground_state": ["The learned potential PET-MAD, first guess at the structure, which DFT may not use (10 atoms): 12 s on 4 vCPUs (AMD EPYC).", "r²SCAN single point, 2 runs (10 atoms): 9 s (200 k-points, light settings) and 12 s (72 k-points, spin-polarised) on 4 vCPUs (AMD EPYC).", "r²SCAN single point, 3 runs (10 atoms): from 7 s (200 k-points, spin-polarised, light settings) to 8 s (540 k-points) on 16 vCPUs, summing to 23 s.", "r²SCAN relaxation (10 atoms, 225 k-points, 7 steps): 13 s on 16 vCPUs (AMD EPYC).", "r²SCAN single point with band energies, 4 runs (10 atoms, 240 k-points): from 7 s (bands at 76 k-points) to 18 s (bands at 1,151 k-points) on 16 vCPUs (AMD EPYC), summing to 44 s.", "Together these used 24 vCPU-minutes."]}}